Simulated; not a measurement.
{"formula": "Mg2Pd3Al9", "space_group": "C2/c", "property": "relaxed structure and formation energy", "method": {"name": "r²SCAN", "program": "dft", "known_error": "On alloys and other crystals with few anions or none in our tests, it missed measured formation enthalpies by 0.05 eV per atom and volumes by 1.5% on average. Its competing phases and elements may have used any of our builds. Put on one zero, their energies agreed within 0.13 meV per atom in nine of ten, but about one magnetic run in fifty ended in another state."}, "notes": ["A learned potential took the relaxation's first steps, and DFT finished it. No distortion of lower symmetry was looked for, except any that an order of spins or orbitals brings, so the crystal may be unstable against one.", "The hull is built from a list of measured and predicted phases of these elements, in the same method. Most of those were relaxed by a learned potential and then loosely by DFT, which in a few left the potential's cell as it was.", "In our tests the cohesive energies of 22 transition metals missed by 0.4 eV per atom on average, and a compound carries its elements' errors in proportion.", "The states at the Fermi level are averaged over about 0.1 eV.", "A label such as Pd1 counts that element's sites, in the structure's order.", "The formation energy is relative to hcp Mg, fcc Pd (ferromagnetic in r²SCAN, unlike the real metal; the moments lower that metal by about 10 meV per Pd atom) and fcc Al.", "Our list of phases has no other structure of this formula, so none was compared."], "structure": {"cell": {"a": 13.194, "b": 7.39, "c": 10.412, "beta": 115.51}, "sites": [["Mg", "8f", 0.1773, 0.0711, 0.2471], ["Pd", "4c", 0.25, 0.25, 0], ["Pd", "8f", 0.0891, 0.2452, 0.51], ["Al", "4e", 0, 0.3476, 0.25], ["Al", "8f", 0.0555, 0.0751, 0.9149], ["Al", "8f", 0.1016, 0.3214, 0.7504], ["Al", "8f", 0.1036, 0.4076, 0.0645], ["Al", "8f", 0.2228, 0.4108, 0.4248]], "relaxed_in": "r²SCAN", "before_relaxation": {"source": "a calculated one from the Alexandria database", "space_group": "C2/c", "cell": {"a": 13.257, "b": 7.439, "c": 10.514, "beta": 115.43}, "sites": [["Mg", "8f", 0.1772, 0.0718, 0.2475], ["Pd", "4c", 0.25, 0.25, 0], ["Pd", "8f", 0.0885, 0.2456, 0.5095], ["Al", "4e", 0, 0.3478, 0.25], ["Al", "8f", 0.0554, 0.0749, 0.9144], ["Al", "8f", 0.1018, 0.3211, 0.7506], ["Al", "8f", 0.1045, 0.4076, 0.0664], ["Al", "8f", 0.2226, 0.4106, 0.4234]]}}, "values": {"formation_energy_eV_per_atom": -0.446, "energy_above_hull_meV_per_atom": 17, "cohesive_energy_eV_per_atom": 3.88, "band_gap_eV": 0.0, "states_at_fermi_level_per_eV_per_atom": 0.21, "unenhanced_sommerfeld_coefficient_mJ_per_K2_per_mol_of_atoms": 0.5, "density_g_per_cm3": 4.43, "volume_Å3_per_atom": 16.36, "magnetic_order": "none", "dimensions_of_bonding": 3, "is_polar": false, "nearest_neighbours_Å": {"Pd–Al": 2.5, "Mg–Al": 2.89}, "neighbours": {"Mg": "11 Al at 2.89 to 3.12 Å and 4 Pd at 3.23 to 3.38 Å", "Pd1": "8 Al at 2.55 to 2.66 Å and 4 Mg (2 at 3.36 and 2 at 3.38 Å)", "Pd2": "8 Al at 2.50 to 2.67 Å and 2 Mg at 3.23 and 3.32 Å", "Al1 and Al3": "2 Pd at 2.50 to 2.56 Å, 6 Al at 2.68 to 2.84 Å and 2 Mg at 3.01 to 3.12 Å", "Al2": "3 Pd (1 at 2.53, 1 at 2.66 and 1 at 2.67 Å), 6 Al at 2.74 to 3.10 Å and 3 Mg (1 at 3.00, 1 at 3.04 and 1 at 3.12 Å)", "Al4": "3 Pd (1 at 2.58, 1 at 2.61 and 1 at 2.62 Å), 5 Al at 2.79 to 2.89 Å and 2 Mg at 2.96 and 3.02 Å", "Al5": "3 Pd (1 at 2.55 and 2 at 2.60 Å), 5 Al at 2.70 to 2.93 Å and 3 Mg (1 at 2.89, 1 at 3.02 and 1 at 3.09 Å)"}, "lowest_mixture_of_other_formulas": [{"formula": "Pd8Al21", "space_group": "I4_1/a", "share_of_atoms": 0.518, "formation_energy_eV_per_atom": -0.556, "structure_is_from": "the Materials Project"}, {"formula": "Mg2PdAl3", "space_group": "P6_3/mmc", "share_of_atoms": 0.429, "formation_energy_eV_per_atom": -0.408, "structure_is_from": "Alexandria"}, {"formula": "Al", "share_of_atoms": 0.054}], "energy_above_that_mixture_meV_per_atom": 17}, "notes_on_the_results": {"notes": ["No moments survive from a start with parallel spins."]}, "run_times": {"relaxation_and_ground_state": ["The learned potential PET-MAD, first guess at the structure, which DFT may not use (28 atoms): 12 s on 4 vCPUs (Intel Xeon).", "r²SCAN single point, 4 runs (28 atoms): from 9 s (3×3×3 k-mesh, spin-polarised) to 16 s (72 k-points, spin-polarised, light settings) on 16 vCPUs (AMD EPYC), summing to 48 s.", "r²SCAN relaxation, 2 runs (28 atoms): 22 s (100 k-points, 5 steps) and 25 s (192 k-points, 4 steps) on 16 vCPUs (AMD EPYC).", "r²SCAN single point with band energies (28 atoms, 108 k-points, bands at 154 k-points): 20 s on 16 vCPUs (AMD EPYC).", "Together these used 31 vCPU-minutes."]}}